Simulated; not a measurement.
{"film": "amorphous In–Ga–Zn oxide (In:Ga:Zn = 10:1:1)", "defect": "an oxygen vacancy", "method": "Plane-wave PAW DFT in VASP 6.6.1, with the potentials In_d, Ga_d_GW, Zn, O and H, at 450 eV, in a periodic amorphous cell of about 72 metal atoms, made self-consistent at the one k-point (¼, ¼, ¼). Each run begins with a rough one in PBEsol, which in a charged cell gives a BRMIX warning, as it starts from neutral atoms. Every run is a single point at a structure that r²SCAN relaxed in our DFT code, in a cell that a learned potential had quenched. A defect's structure is a minimum from a search about one site. It needn't be the lowest there, nor its charge the stable one. The cell has one defect for about 100 O, and a uniform background cancels any charge. Its O are matched to the perfect film's by the least movement, which also names any vacant site, and a distance from the defect is from the nearest of that site and its H. r²SCAN and LAK are meta-GGAs, and HSE06 is a screened hybrid. A hyperfine coupling, as ESR or ENDOR sees it, is between the cell's one unpaired electron and a nucleus, with the atoms at rest, scalar relativity and no spin–orbit coupling. It has an isotropic (Fermi contact) part and a dipolar one, and its principal values include both. The core's polarisation is included for O, and left out for the metals. The nuclear g-factors are 5.586 for ¹H, −0.758 for ¹⁷O, 1.231 for ¹¹⁵In, 1.344 for ⁶⁹Ga and 0.350 for ⁶⁷Zn, from PySCF's table. An atom's spin is that within its own sphere, so the atoms' spins add up to less than one, and H's small sphere holds only about 37% of a neutral H atom's. The spread is the share of the atoms over which the spin lies, by the participation ratio of their spins' sizes. The pattern's standard deviation is that in field of all the ESR lines together, resolved splittings included, from the couplings of all the cell's In, Ga and H, taken as those isotopes, over all directions, at a g of 2 and in a much greater field. It isn't one line's width, and where one nucleus gives most of it, ESR may see separate lines. In, Ga and Zn count as bonded to O within 2.65, 2.35 and 2.5 Å, and to H within 2.45, 2.2 and 2.25, and H to O within 1.3.", "film's_making": "The film is modelled by 7 cubic, periodic and stoichiometric cells of 177 atoms, with no surface and no hydrogen of their own. A learned potential cooled each from a melt, at 30 K/ps from 1,900 to 700 K, at no pressure. Most compositions were cooled more slowly, but those like this one then tend to crystallise. 1 more of this film's cells was dropped for beginning to crystallise. r²SCAN relaxed the cells to zero pressure, though a cube keeps a shear stress of about 1 GPa, and aged them: it put a vacancy (neutral, and +2) or a proton at each O, or a hydride beside each metal atom, relaxed, undid that and relaxed again, and kept any form that was over 0.04 eV lower with no O–O or metal–metal bond. A wider search can still find lower ones. A sputtered or ALD film isn't made so, and its structure may differ.", "known_errors": "Such a form is almost never the stable one, and many sites have none. Of about 2,100, 99% lay over the mean of the two neighbouring charges in HSE06, and a neutral H atom by 1.7 to 3.2 eV. In eight small radicals in r²SCAN, each element's largest principal values were on average within 3% of those of PySCF with all electrons. In another, whose spin lies in a p orbital of O, r²SCAN's isotropic part there was 50% too large, and HSE06's 4%. At a Zn with spin in its d shell, the core's term that is left out can exceed the isotropic coupling. In six defects' cells in r²SCAN, four k-points moved the largest isotropic coupling by at most 3%, though in three the gap closed, so a larger cell, which wasn't tried, might not hold the electron so. LAK's and HSE06's values are at r²SCAN's structure, and would differ at their own. No second code has repeated a film.", "lab_check": "Against the largest principal values at ten nuclei, of interstitial Zn in ZnSe, H in CaF₂, muonium in MgO and the radicals ZnH, GaO and InO, HSE06's median miss was 5%, with eight within 30%, which passes our bars of 15% and three quarters. r²SCAN's was 5%, and LAK's 6%. But the only Ga and In among them, in GaO and InO, were 46 and 68% too small in HSE06, 30 and 44% in r²SCAN, and 10 and 12% in LAK. We found no measured coupling of a vacancy, or in a film.", "series": "Hyperfine couplings: oxygen vacancies in amorphous In–Ga–Zn oxide (In:Ga:Zn = 10:1:1)", "cell": {"name": "cell 5, site 167", "atoms_with_no_defect": "In60 Ga6 Zn6 O105", "side_Å": 13.35, "film's_density_g/cm³": 6.57}, "charge": "+1", "metals_about_the_vacant_site_in_the_perfect_film": "In3Zn", "atoms_within_4_Å_of_the_defect_or_described_below,_by_their_numbers_in_this_cell,_xyz_in_Å": "the vacant site: 0.00 0.00 0.00; In 32: 0.20 -0.21 -2.17; In 6: -1.27 1.82 -0.19; O 172: -0.57 -2.47 0.01; O 121: -1.17 1.52 1.82; Zn 69: 2.10 -0.25 1.62; In 7: -1.38 -1.70 1.78; O 108: -2.49 0.54 -1.30; O 86: 2.53 -1.88 0.67; O 93: 0.49 3.14 -0.59; O 117: -3.03 -0.73 1.25; O 110: 1.91 -1.41 -2.43; O 87: 3.11 1.17 0.84; O 145: 0.45 -2.06 2.70; O 106: 1.35 0.71 3.11; Zn 70: 2.31 2.82 0.23; In 21: 1.09 -3.50 1.00; O 99: 1.30 1.26 -3.52; O 81: -1.09 -0.21 -3.81; In 11: 0.23 2.49 3.11; In 59: -4.33 -0.65 -1.55; In 2: -0.04 0.69 -5.44", "electrons": "one more than O²⁻, OH⁻, H⁻ and H₂ need", "spin's_spread": {"r²SCAN": 0.036, "LAK": 0.034, "HSE06": 0.03}, "atom_with_the_most_spin_in_its_sphere": {"r²SCAN": "In 32", "LAK": "In 32", "HSE06": "In 32"}, "nuclei,_which_are_any_H_and_the_atoms_with_the_most_spin_or_contact_density": [{"nucleus": "¹¹⁵In of atom 32", "neighbours": "O at 2.09, 2.11 and 2.27 Å; nearest metal In at 3.20 Å", "from_the_defect_Å": 2.19, "in_the_perfect_film": "O at 2.07, 2.08, 2.13, 2.19 and 2.56 Å; nearest metal In at 3.29 Å", "moved_from_there_Å": 1.0, "spin_in_s,_p_and_d": {"r²SCAN": "0.145 0.088 -0.001", "LAK": "0.158 0.096 -0.004", "HSE06": "0.170 0.087 0.002"}, "isotropic_coupling_MHz": {"r²SCAN": 4510, "LAK": 4710, "HSE06": 4819}, "principal_values_MHz": {"r²SCAN": [4423, 4424, 4681], "LAK": [4617, 4617, 4895], "HSE06": [4726, 4730, 5002]}}, {"nucleus": "¹⁷O of atom 108", "neighbours_(and_how_many_O_each_metal_has)": "Zn at 1.95 Å (5 O), In at 2.09 Å (4 O), In at 2.21 Å (6 O)", "from_the_defect_Å": 2.86, "in_the_perfect_film": "Zn at 1.90 Å (5 O), In at 2.13 Å (5 O), In at 2.14 Å (6 O)", "moved_from_there_Å": 0.39, "spin_in_s,_p_and_d": {"r²SCAN": "0.008 0.097 0.000", "LAK": "0.008 0.099 0.000", "HSE06": "0.009 0.095 0.000"}, "isotropic_coupling_MHz": {"r²SCAN": -70, "LAK": -75, "HSE06": -72}, "principal_values_MHz": {"r²SCAN": [-50, -52, -108], "LAK": [-57, -57, -110], "HSE06": [-52, -53, -110]}}, {"nucleus": "¹⁷O of atom 110", "neighbours_(and_how_many_O_each_metal_has)": "In at 2.11 Å (3 O), In at 2.19 Å (6 O), In at 2.21 Å (6 O), In at 2.33 Å (6 O)", "from_the_defect_Å": 3.4, "in_the_perfect_film": "In at 2.07 Å (5 O), In at 2.18 Å (6 O), In at 2.21 Å (6 O), In at 2.30 Å (6 O)", "moved_from_there_Å": 0.12, "spin_in_s,_p_and_d": {"r²SCAN": "0.004 0.050 0.000", "LAK": "0.004 0.054 0.000", "HSE06": "0.005 0.051 0.000"}, "isotropic_coupling_MHz": {"r²SCAN": -35.5, "LAK": -37.6, "HSE06": -36.3}, "principal_values_MHz": {"r²SCAN": [-25.5, -25.7, -55.3], "LAK": [-27.6, -27.9, -57.4], "HSE06": [-26.0, -26.2, -56.6]}}, {"nucleus": "¹¹⁵In of atom 6", "neighbours": "O at 2.03, 2.09, 2.09 and 2.24 Å; nearest metal In at 3.15 Å", "from_the_defect_Å": 2.23, "in_the_perfect_film": "O at 2.05, 2.13, 2.16, 2.19 and 2.28 Å; nearest metal In at 3.20 Å", "moved_from_there_Å": 0.13, "spin_in_s,_p_and_d": {"r²SCAN": "0.009 0.011 0.007", "LAK": "0.007 0.010 0.007", "HSE06": "0.011 0.012 0.007"}, "isotropic_coupling_MHz": {"r²SCAN": 267, "LAK": 201, "HSE06": 290}, "principal_values_MHz": {"r²SCAN": [248, 249, 305], "LAK": [179, 182, 242], "HSE06": [269, 270, 330]}}, {"nucleus": "¹¹⁵In of atom 59", "neighbours": "O at 2.19, 2.20, 2.21, 2.22, 2.24 and 2.33 Å; nearest metal Zn at 3.02 Å", "from_the_defect_Å": 4.65, "in_the_perfect_film": "O at 2.14, 2.18, 2.19, 2.22, 2.28 and 2.33 Å; nearest metal Zn at 2.93 Å", "moved_from_there_Å": 0.09, "spin_in_s,_p_and_d": {"r²SCAN": "0.004 0.004 0.002", "LAK": "0.004 0.004 0.002", "HSE06": "0.005 0.004 0.002"}, "isotropic_coupling_MHz": {"r²SCAN": 127, "LAK": 114, "HSE06": 127}, "principal_values_MHz": {"r²SCAN": [121, 122, 138], "LAK": [108, 109, 126], "HSE06": [120, 121, 139]}}, {"nucleus": "¹¹⁵In of atom 2", "neighbours": "O at 2.11, 2.14, 2.25, 2.34, 2.38 and 2.41 Å; nearest metal Ga at 3.17 Å", "from_the_defect_Å": 5.49, "in_the_perfect_film": "O at 2.08, 2.14, 2.18, 2.38, 2.51 and 2.58 Å; nearest metal Ga at 3.03 Å", "moved_from_there_Å": 0.59, "spin_in_s,_p_and_d": {"r²SCAN": "0.003 0.000 0.000", "LAK": "0.002 0.000 0.000", "HSE06": "0.003 0.000 0.000"}, "isotropic_coupling_MHz": {"r²SCAN": 79.7, "LAK": 61.7, "HSE06": 73.9}, "principal_values_MHz": {"r²SCAN": [78.9, 79.0, 81.0], "LAK": [61.0, 61.2, 62.9], "HSE06": [73.0, 73.2, 75.5]}}], "ESR_pattern's_standard_deviation_mT": {"whole": {"r²SCAN": 464.0, "LAK": 484.1, "HSE06": 495.8}, "without_the_nucleus_that_adds_most": {"r²SCAN": 32.6, "LAK": 25.5, "HSE06": 34.2}}, "run_times": ["r²SCAN single point with spin, and hyperfine couplings, in VASP (176 atoms): 1,952 s on 16 vCPUs (AMD EPYC).", "LAK single point with spin, and hyperfine couplings, in VASP (176 atoms): 2,166 s on 16 vCPUs (Intel Xeon).", "HSE06 single point with spin, and hyperfine couplings, in VASP (176 atoms): 4,734 s on 32 vCPUs (AMD EPYC)."]}